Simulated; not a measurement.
{"film": "IrSi", "face": "IrSi(011)", "precursor": "IrCl(CO)3", "co_reactants": ["SiCl4", "H2"], "about": "A calculated cycle of thermal atomic layer deposition (ALD), in growth on one face of the film itself, so it says nothing of nucleation on another material. Its values are calculated, and use a measurement only where they say so. The precursor and the process may never have been tried, and volatility wasn't calculated. * marks an adsorbed species, (g) a gas and (s) a solid. Formulas show which atoms are joined, and no multiple bonds.", "caveat": "In rev-vdW-DF2's tests of this slab with Cl, CO and an adatom, a finer k-mesh than the energies' moved an energy of adsorption by up to 0.03 eV (1.6%), and more held layers by 0.07 eV (4.1%), where the percentages are of those energies' mean size.", "series": ["Thermal ALD on IrSi(011) with SiCl4 and then H2, in which the metal's precursor changes", "Thermal ALD on IrSi(011) from IrCl(CO)3, in which the co-reactant changes", "Thermal ALD from IrCl(CO)3 and SiCl4 and then H2, in which the film or its face changes"], "conditions": "IrCl(CO)3 at 10 Pa for 2 s, then SiCl4 at 100 Pa for 10 s, then H2 at 100 Pa for 10 s, each followed by 5 s in vacuum.", "method": {"slab": "The slab was cut from the crystal at rev-vdW-DF2's lattice (a = 5.556, b = 3.295, c = 6.265 Å), and is 7.4 Å thick, with its lowest 50% of atoms held and Si outermost. In rev-vdW-DF2 it had the lowest surface energy, by only 1 to 3%, of 38 endings of 9 low-index faces that aren't polar, each in its smallest cell, at chemical potentials midway between those of the film's equilibria with its two neighbouring solids.", "dft": "Plane-wave PAW DFT in our DFT code. Each adsorbed fragment and each step was calculated alone on a slab about 11 to 14 Å wide. Learned potentials proposed poses and paths, and rev-vdW-DF2 gave the structures and the adsorbates' harmonic vibrations. r²SCAN+rVV10, optB88-vdW and RPBE are single points on those. optB88-vdW is close kin to rev-vdW-DF2, so their agreement shows little. RPBE has no dispersion, and can leave a molecule unbound on those structures, which acts as a false barrier to its landing, so its kinetics means little for bulky precursors.", "network": "The steps were listed by rule: the loss of each ligand, the scissions of small fragments, chosen transfers of H and of ligands, and the ways to volatile products. A step outside that list may be faster. A metal complex or silane that any of our cycles doses is taken only in the pose in which it lands, even where a step makes it on the face. Some have a form that is lower by 0.2 to about 2 eV, so such a step can be far too slow. No step here joins C* to C2*, which can matter. ", "rates": "Harmonic transition-state theory, on the adsorbates' own modes less a saddle's lowest, with those under 50 cm⁻¹ raised to that, and ideal gases with their full entropy. There's no tunnelling, and equivalent paths count once. Diffusion and a molecule's landing in its adsorbed state are assumed to have no barrier. An atom joins or leaves a solid, with no barrier, as a bare adatom. On a flat face a lone one usually lies well above the solid, so the last ligand may leave more easily at a real step or island. A metal atom can also do so with one of the face's O, as at a kink, and in a further run with one halogen. Either can give etching, which may or may not be real. Where DFT's layers of a compound film's own elements, or of Al or Zn, gather into islands, atoms also pass straight between those and the solids, which can speed etching as well as growth, though a step's values are a lone adatom's. Other atoms first have to leave theirs.", "simulation": "Our own mean-field rate equations, with 15 sites a nm² and nothing fitted to measurements, ran from the clean face for up to 100 cycles. Residues can go on building up for thousands, so even a growth that isn't marked as still changing may later fall, or stop. By-products never return, one with a metal, Si or B but no C or H leaves no faster than its vapour pressure in that functional allows (where it isn't also a reactant, and the calculated solids and 100 Pa of O2 can make it up; RPBE's is often many powers of ten above the others', and can give false etching), and the face keeps its structure. In a cycle, residues stay on top and block the face, and a solid that their chemical potentials favour is only noted. The precursor was also run by itself, on the steps that all its cycles on this face share, and once more with its metal's carbides, nitrides, oxides and phosphides free to grow and one atomic layer of the film within reach. Any carbon of its own can also become graphite, with no barrier, in a third such run, and in no other. In those three its own O, and its N except on a nitride, are crowded as its other fragments are. No other solid has a surface of its own, so the model can miss the growth of an oxide that ends a real window. The cycles ended sooner only where they repeated exactly, or were very slow to integrate. Any others are marked as still changing if their deposit varied by over 5% plus 0.005 atoms a nm² in the last 30, unless they swing. A swing's mean can depend on the time steps. The metal and each calculated compound of the film's two elements can grow, with no barrier to nucleation or to mixing, though a bare metal atom reaches a compound only through its pure solid, and one atomic layer of the earlier film can react in each cycle, or in the whole of a reactant's run by itself. Many windows rest on that depth. Si or B that nothing takes up stays adsorbed, so its dose limits itself by assumption. Bare foreign adatoms that are under 1e-20 a site name no solid, unless the face also holds islands of them, or bare carbon chains. A gas whose solids weren't calculated is assumed to have another halide's vapour pressure: IrCl3 takes IrI3's. In rev-vdW-DF2 at 300 °C, 37 pairs of one metal's like chlorides, bromides and iodides, of which at least one was under 100 Pa, differed by a mean 0.8 powers of ten (6% of the free energy of vaporisation), and Mo's and Rh's fluorides by up to 4.", "crowding": "A fragment's binding weakens as in DFT's layers of it, or of one with the same two or more atoms other than H, and steeply beyond the densest, which a small cell can make too sharp for a large ligand. Any other, and NH3, is raised by the layer's spreading pressure times its van der Waals footprint, and if it's volatile by at most its binding. Any attraction in DFT's layers is left out, unless single atoms gather into islands. A gas with a calculated vapour pressure counts as volatile above 1e-4 Pa, a sharp switch that can itself start or stop the growth. Only this cycle's own layers lend their curves, so another cycle on this face may crowd the same fragment differently. A molecule that may lie on top of the layer takes almost no room, so one that evaporates slowly can pile up past a layer. A metal complex's saddle is raised as its reactants are, and any other by the mean of its two sides. There are no hydrogen bonds between unlike species, so NH3 and H2O are hindered too much. In 5678 of our rev-vdW-DF2 calculations of a fragment or a saddle in a layer of another, made after this rule was chosen, the mean rise was 0.52 eV, and 0.80 eV by this rule, whose mean error was 0.50 eV (77% of the rises' mean size). 40% of those layers were of O, CO, Cl or F, and 75% on pure metals. A full layer can jam, since a step's products need their whole size in it, which can give a false lack of growth. Growth can be very sensitive to those sizes: making one residue 7% smaller cut one cycle's a hundredfold, and giving fragments that differ only in H their own sizes, in place of one, moved some onsets by over 200 K, in several functionals alike. The model also assumes that H crowds only H, that bare metal atoms crowd only each other, that a co-reactant's own O, N, halogen, Si, B, Al or Zn species crowd only each other (but for O beside a halide or oxide precursor), and that all the rest crowd each other. In DFT's layers those groups do crowd each other. The assumption stands in for a real layer's defects and for reactions on top of it, so the groups' amounts can add up to more than a real face holds. One further run has a single group."}, "checks_against_measurements": ["This model missed our pass mark against published processes (70% of each outcome right, and temperatures within 50 K, better than guessing their median and 75% in order). So did an earlier version, whose cases guided its changes. It ran at its own doses, on flat faces, and is fitted to no case, but wasn't built blind to any. Growth counted, self-limited or not, at any temperature that the paper tried, unless one foreign solid stayed favoured. The figures are rev-vdW-DF2's. Its new cases are too few for a pass. Of 6 processes that grew the metal, it grew it in 3, but all of those are just old cases with one more dose. In 6 that grew an oxide or a nitride, it grew no metal, but nothing else either. For 7 precursors, its temperatures of decomposition were a mean 219 K from the published ones (42% of the absolute temperature; +162 K with its sign), or 120 K (23%; +40 K) if their carbon can become graphite, against 85 K for guessing their median. Many of the published ones are only upper bounds, and one is disputed. On the old cases, which are no test of the changes, it grew the metal in 19 of the 24 that did (RPBE in 4, and rev-vdW-DF2 in 2 if every adsorbate crowds every other), and wrongly in 3 of the 11 that didn't. It was off by 78 K (16%; +58 K) in 18 lowest reported temperatures of growth, against 47 K for guessing, and by 267 K (50%; +255 K) in 8 of decomposition, or 126 K (24%; +37 K) with graphite, against 86 K. Temperatures outside 50 to 650 °C count as those ends, and without graphite 9 of the 15 precursors didn't decompose below 650 °C. Most of the processes that grew the metal burn the ligands of Ru, Rh or Ir, and none confirms the model's growth from a chloride, or of a silicide or an aluminide.", "Against the tabulated enthalpies of 26 whole reactions of 12 precursors (halides, carbonyls and RuO₄), for each molecule of precursor, the mean absolute error was 1.57 eV (47% of the mean size) in rev-vdW-DF2, 1.59 (47%) in r²SCAN+rVV10, 1.94 (57%) in optB88-vdW and 1.76 (52%) in RPBE. Every one was too far uphill in every method, so the methods' spread doesn't show this error. VASP repeated three of them in all but RPBE, and was a further 0.05 to 0.36 eV uphill (2% to 13% of the error). In rev-vdW-DF2, 93 differences between them of over 0.3 eV (5.1 on average) were 15% off, and 95% had the right sign. So rev-vdW-DF2 missed our pass mark (0.5 eV and 15%). For 3 that burn two precursors' ligands, the mean absolute error was 5.53 eV (8.9% of the mean size) in rev-vdW-DF2, 4.46 (7.1%) in r²SCAN+rVV10, 5.67 (9.1%) in optB88-vdW and 4.88 (7.8%) in RPBE. So rev-vdW-DF2 missed our pass mark (the same).", "Against 15 barriers of small molecules on Ru, Rh, Ir and NiAl, derived from measurements (three are those of functionals that match molecular beams, one of them RPBE), the mean absolute error was 0.41 eV (46% of the mean size) in rev-vdW-DF2, 0.50 (55%) in r²SCAN+rVV10, 0.35 (39%) in optB88-vdW and 0.16 (18%) in RPBE. On average rev-vdW-DF2 put the 7 from the gas 0.56 eV (77%) too low, the 5 splittings on the surface 0.29 eV (31%) too low and the 3 recombinations 0.28 eV (22%) too high. In rev-vdW-DF2, 29 differences between them of over 0.2 eV (0.87 on average) were 58% off, and 86% had the right sign. So rev-vdW-DF2 missed our pass mark (0.2 eV and 25%, with differences under 50% off and 85% right in sign). RPBE met it. Trends between faces are barely tested. No measured case had a halogen, a precursor or a large ligand, or was on Mo or a silicide.", "Against 9 binding energies of H, O and small molecules on Ru, Rh and Ir, derived from measurements, the mean absolute error was 0.33 eV (29% of the mean size) in rev-vdW-DF2, 0.49 (43%) in r²SCAN+rVV10, 0.33 (29%) in optB88-vdW and 0.29 (25%) in RPBE. In rev-vdW-DF2, all of them were too strong. RPBE's error is mostly that of NH₃ and two alkanes, which it binds too weakly or not at all. In rev-vdW-DF2, 7 differences between them of over 0.2 eV (0.61 on average) were 25% off, and 100% had the right sign. So rev-vdW-DF2 missed our pass mark (0.2 eV and 25%, with differences under 50% off and 85% right in sign). Trends between faces are barely tested. No measured case had a halogen, a precursor or a large ligand, or was on Mo or a compound."], "this_network": {"fragments": 60, "steps": {"with a saddle": 83, "with no saddle on their lowest proposed path": 7, "with an estimated top": 4, "dropped, since a fragment of theirs falls apart by itself": 1}, "layers": 16}, "how_steps_are_given": "Each functional's list is the reaction energy and the barrier (electronic, in eV), and log10 of the rate constant per second at 200, 300 and 400 °C. All are for the bare face, and count from reactants that lie apart, so crowding changes them. A rate is the constant times each reactant's coverage, and a landing's is for one site at its dose's pressure. The bonds and the prefactor are rev-vdW-DF2's, and the prefactor goes with the electronic barrier at 300 °C. The lists of fastest steps rank only scissions, chosen transfers and desorption, and not additions or most other reverse steps, which may be faster.", "cycle": {"simulation": "rev-vdW-DF2's at 275 °C", "outcome": "self-limited growth, off the film's composition", "its last cycle's balance for each Ir atom, to two figures, without traces but with side reactions, which an endless supply of gas can make huge": "IrCl(CO)3(g) + 0.5 H2(g) → Ir(s) + 3 CO(g) + HCl(g)", "route": "One closed route along that cycle's net flows, for one unit of Ir. Others run beside it, so its net reaction needn't be the balance. On balance this route takes up no SiCl4.", "net": {"reaction": "IrCl(CO)3(g) + 1/2 H2(g) → Ir(s) + 3 CO(g) + HCl(g)", "electronic energy, and free energy at 200, 300 and 400 °C with each gas at 1 bar, in eV": {"rev-vdW-DF2": [1.93, 0.15, -0.19, -0.52], "r²SCAN+rVV10": [2.02, 0.24, -0.1, -0.43], "optB88-vdW": [1.97, 0.2, -0.14, -0.48], "RPBE": [2.04, 0.26, -0.08, -0.42]}, "agreement": "The functionals agree on the sign at 300 °C, where they differ by up to 0.11 eV, or 86% of its mean size.", "by_other_methods": {"about": "Enthalpy at 298 K, partly from measurement. The gases and the solid's free atoms are in each method, in Gaussians, with rev-vdW-DF2's vibrations. The atoms condense by their elements' measured enthalpies of sublimation (CRC Handbook, 2000), and a compound forms from its elements in rev-vdW-DF2. It has no spin–orbit coupling, whose lowering of a heavy atom would put deposition further downhill. No rate or simulation uses it. Against the tabulated enthalpies of 12 reductions of gaseous halides and oxides by H₂, the mean absolute error was 0.46 eV (20% of the mean size) in ωB97M-V, 0.55 (23%) in ωB97M(2) and 0.35 (15%) in CCSD(T). So ωB97M-V missed our pass mark (0.5 eV and 15%). On the 26 reactions by which the slabs' methods were checked, the mean absolute error was 0.72 eV (21% of the mean size) in ωB97M-V, 0.85 (25%) in ωB97M(2) and 0.32 (9.4%) in CCSD(T). On the 3 that burn ligands, the mean absolute error was 1.68 eV (2.7% of the mean size) in ωB97M-V, 1.68 (2.7%) in ωB97M(2) and 0.32 (2.1%) in CCSD(T) (on the 1 that gave a value). No scored case had Rh or Ir.", "enthalpy_at_25_°C_eV": {"CCSD(T)": 1.29, "ωB97M-V": 1.04, "ωB97M(2)": 1.8}}}, "doses": [{"dose": "IrCl(CO)3", "sum": "IrCl(CO)3(g) → Ir(s) + 3 CO(g) + Cl*", "steps": [{"step": "IrCl(CO)3(g) → IrCl(CO)3*", "rev-vdW-DF2": [-2.97, 0.0, 3.7, 3.6, 3.6], "r²SCAN+rVV10": [-3.44, 0.0, 3.7, 3.6, 3.6], "optB88-vdW": [-2.88, 0.0, 3.7, 3.6, 3.6], "RPBE": [-1.57, 0.0, 3.7, 3.6, 3.6]}, {"step": "IrCl(CO)3* → IrCl(CO)2* + CO*", "rev-vdW-DF2": [-0.51, 0.05, 12.1, 12.2, 12.3], "r²SCAN+rVV10": [-0.6, 0.02, 12.4, 12.5, 12.5], "optB88-vdW": [-0.44, 0.06, 12.0, 12.2, 12.2], "RPBE": [-0.65, 0.01, 12.5, 12.6, 12.6], "bonds_at_the_saddle": "Ir–C 2.55 Å", "log10_prefactor": 12.7}, {"step": "IrCl(CO)2* → IrCl(CO)* + CO*", "rev-vdW-DF2": [0.07, 0.61, 5.7, 6.8, 7.6], "r²SCAN+rVV10": [0.25, 0.71, 4.7, 5.9, 6.9], "optB88-vdW": [0.07, 0.59, 5.9, 6.9, 7.7], "RPBE": [0.4, 0.77, 4.0, 5.4, 6.4], "bonds_at_the_saddle": "Ir–C 2.88 Å", "log10_prefactor": 12.1}, {"step": "IrCl(CO)* → IrCl* + CO*", "rev-vdW-DF2": [0.6, 1.1, 1.0, 3.1, 4.5], "r²SCAN+rVV10": [0.7, 1.13, 0.8, 2.9, 4.3], "optB88-vdW": [0.57, 1.07, 1.4, 3.3, 4.7], "RPBE": [0.64, 0.84, 3.8, 5.4, 6.5], "bonds_at_the_saddle": "Ir–C 2.62 Å", "log10_prefactor": 12.8}, {"step": "IrCl* → Ir* + Cl*", "rev-vdW-DF2": [0.05, 0.32, 8.8, 9.4, 9.8], "r²SCAN+rVV10": [0.04, 0.36, 8.3, 9.0, 9.5], "optB88-vdW": [0.03, 0.34, 8.6, 9.3, 9.7], "RPBE": [-0.02, 0.36, 8.4, 9.1, 9.5], "bonds_at_the_saddle": "Ir–Cl 2.75 Å", "log10_prefactor": 12.2}, {"step": "CO* → CO(g)", "times": "3", "rev-vdW-DF2": [1.51, 1.51, 0.9, 3.5, 5.4], "r²SCAN+rVV10": [1.62, 1.62, -0.3, 2.5, 4.5], "optB88-vdW": [1.44, 1.44, 1.6, 4.1, 5.9], "RPBE": [1.07, 1.07, 5.5, 7.3, 8.6], "log10_prefactor": 16.8}, {"step": "Ir* → Ir(s)", "reaction_energy_eV": {"rev-vdW-DF2": -1.2, "r²SCAN+rVV10": -1.33, "optB88-vdW": -1.1, "RPBE": -1.08}}]}, {"dose": "H2", "sum": "1/2 H2(g) + Cl* → HCl(g)", "steps": [{"step": "H2(g) → H2*", "times": "1/2", "rev-vdW-DF2": [-0.06, 0.0, 5.8, 5.7, 5.7], "r²SCAN+rVV10": [-0.07, 0.0, 5.8, 5.7, 5.7], "optB88-vdW": [-0.07, 0.0, 5.8, 5.7, 5.7], "RPBE": [0.02, 0.02, 5.8, 5.7, 5.7]}, {"step": "H2* → 2 H*", "times": "1/2", "rev-vdW-DF2": [-0.66, 0.42, 6.4, 7.2, 7.7], "r²SCAN+rVV10": [-0.99, 0.4, 6.6, 7.3, 7.8], "optB88-vdW": [-0.51, 0.43, 6.4, 7.1, 7.7], "RPBE": [-0.48, 0.53, 5.3, 6.2, 6.9], "bonds_at_the_saddle": "H–H 0.79 Å", "log10_prefactor": 10.9}, {"step": "Cl* + H* → HCl*", "rev-vdW-DF2": [1.39, 1.47, -1.6, 1.0, 2.8], "r²SCAN+rVV10": [1.67, 1.75, -4.6, -1.4, 0.7], "optB88-vdW": [1.33, 1.43, -1.2, 1.3, 3.1], "RPBE": [1.32, 1.55, -2.4, 0.3, 2.2], "bonds_at_the_saddle": "Cl–H 1.55 Å", "log10_prefactor": 13.9}, {"step": "HCl* → HCl(g)", "rev-vdW-DF2": [0.34, 0.34, 10.9, 11.4, 11.7], "r²SCAN+rVV10": [0.39, 0.39, 10.3, 10.9, 11.4], "optB88-vdW": [0.36, 0.36, 10.6, 11.2, 11.6], "RPBE": [0.0, 0.0, 13.0, 13.1, 13.1], "log10_prefactor": 14.4}]}]}, "competing_reactions": {"fastest_steps_of_each_reactant_and_ligand": {"IrCl(CO)3*": [{"step": "IrCl(CO)3* → Ir(CO)3* + Cl*, with no saddle by assumption", "note": "Many starts of IrCl(CO)3* fell apart as they relaxed on the learned potential PET-MAD, so the simulation lets it split and rejoin with no saddle, beside any path that has one. DFT didn't test that.", "reaction_energy_eV": {"rev-vdW-DF2": -0.9, "r²SCAN+rVV10": -1.04, "optB88-vdW": -0.7, "RPBE": -0.76}}, {"step": "IrCl(CO)3* → IrCl(CO)2* + CO*", "values": "as above"}, {"step": "IrCl(CO)3* → Ir(CO)3* + Cl*", "rev-vdW-DF2": [-0.9, 0.3, 8.2, 8.8, 9.1], "r²SCAN+rVV10": [-1.04, 0.27, 8.6, 9.1, 9.4], "optB88-vdW": [-0.7, 0.44, 6.7, 7.5, 8.0], "RPBE": [-0.76, 0.55, 5.6, 6.6, 7.3], "bonds_at_the_saddle": "Ir–Cl 2.86 Å", "log10_prefactor": 11.4}, {"step": "IrCl(CO)3* → IrCl(CO)3(g)", "rev-vdW-DF2": [2.97, 2.97, -12.9, -7.5, -3.8], "r²SCAN+rVV10": [3.44, 3.44, -17.9, -11.7, -7.4], "optB88-vdW": [2.88, 2.88, -12.0, -6.8, -3.2], "RPBE": [1.57, 1.57, 1.9, 4.7, 6.6], "log10_prefactor": 18.5}], "SiCl4*": [{"step": "SiCl4* → SiCl4(g)", "rev-vdW-DF2": [0.44, 0.44, 11.6, 12.3, 12.7], "r²SCAN+rVV10": [0.52, 0.52, 10.7, 11.5, 12.0], "optB88-vdW": [0.55, 0.55, 10.5, 11.3, 11.8], "RPBE": [-0.28, 0.0, 13.0, 13.1, 13.1], "log10_prefactor": 16.1}, {"step": "SiCl4* → SiCl3* + Cl*", "rev-vdW-DF2": [-1.71, 0.79, 4.2, 5.7, 6.7], "r²SCAN+rVV10": [-1.91, 0.81, 3.9, 5.4, 6.5], "optB88-vdW": [-1.57, 0.88, 3.2, 4.8, 6.0], "RPBE": [-1.31, 1.1, 0.8, 2.9, 4.3], "bonds_at_the_saddle": "Si–Cl 2.16 Å", "log10_prefactor": 12.6}], "H2*": [{"step": "H2* → H2(g)", "rev-vdW-DF2": [0.06, 0.06, 11.8, 11.7, 11.6], "r²SCAN+rVV10": [0.07, 0.07, 11.6, 11.6, 11.5], "optB88-vdW": [0.07, 0.07, 11.7, 11.6, 11.6], "RPBE": [-0.02, 0.0, 12.6, 12.4, 12.2], "log10_prefactor": 12.2}, {"step": "H2* → 2 H*", "values": "as above"}, {"step": "H2* + Cl* → HCl* + H*", "rev-vdW-DF2": [0.73, 0.94, 0.3, 1.9, 3.0], "r²SCAN+rVV10": [0.68, 0.92, 0.5, 2.1, 3.2], "optB88-vdW": [0.82, 1.02, -0.5, 1.2, 2.4], "RPBE": [0.84, 1.05, -0.8, 1.0, 2.2], "bonds_at_the_saddle": "H–H 1.14 Å, H–Cl 1.49 Å", "log10_prefactor": 10.2}], "CO*": [{"step": "CO* → CO(g)", "values": "as above"}, {"step": "CO* → C* + O*", "rev-vdW-DF2": [1.82, 2.46, -13.0, -8.5, -5.4], "r²SCAN+rVV10": [1.65, 2.65, -15.1, -10.2, -6.8], "optB88-vdW": [1.86, 2.35, -11.9, -7.6, -4.6], "RPBE": [1.94, 2.48, -13.2, -8.7, -5.5], "bonds_at_the_saddle": "C–O 2.24 Å", "log10_prefactor": 13.1}]}, "the_precursor_alone": {"about": "One dose and purge of the precursor on the clean face at 400 °C, in rev-vdW-DF2's simulation.", "gases_given_off_less_taken_up_per_nm2": {"CO(g)": 110, "IrCl(CO)3(g)": -35, "SiCl2(g)": 2.8, "Cl2(g)": 2.4, "SiCl4(g)": 1.6}, "left_on_each_nm2": {"Cl*": 9.1, "SiCl3*": 3.0}, "doubt": "For its gases to leave at 400 °C, the model's crowding has to weaken their binding: Cl2's by at least 2.2 eV. On a real face they may stay, or react in another way.", "one_of_its_routes": "IrCl(CO)3(g) → Ir(s) + 3 CO(g) + Cl*", "steps": [{"step": "IrCl(CO)3(g) → IrCl(CO)3*", "values": "as above"}, {"step": "IrCl(CO)3* → IrCl(CO)2* + CO*", "values": "as above"}, {"step": "IrCl(CO)2* → IrCl(CO)* + CO*", "values": "as above"}, {"step": "IrCl(CO)* → IrCl* + CO*", "values": "as above"}, {"step": "IrCl* → Ir* + Cl*", "values": "as above"}, {"step": "CO* → CO(g)", "times": "3", "values": "as above"}, {"step": "Ir* → Ir(s)", "values": "as above"}]}, "by_thermodynamics": {"about": "Each reactant's most favourable overall reaction by itself or with the film, whatever its rate, among the calculated solids and this network's gases, by rev-vdW-DF2's free energy at 300 °C.", "IrCl(CO)3": {"reaction": "25/8 IrSi(s) + IrCl(CO)3(g) → 11/8 Ir3Si(s) + 3/2 SiO2(s) + 3 C(s) + 1/4 SiCl4(g)", "electronic energy, and free energy at 200, 300 and 400 °C with each gas at 1 bar, in eV": {"rev-vdW-DF2": [-7.73, -6.29, -6.01, -5.73], "r²SCAN+rVV10": [-8.45, -7.01, -6.74, -6.45], "optB88-vdW": [-7.94, -6.5, -6.23, -5.94], "RPBE": [-5.47, -4.04, -3.76, -3.48]}, "agreement": "The functionals agree on the sign at 300 °C, where they differ by up to 2.98 eV, or 52% of its mean size."}, "SiCl4": "none", "H2": "none"}, "decomposition_in_the_gas": {"method": "Single points in Gaussian bases in our DFT code, on PBE0-D3(BJ) structures, for the single steps that a search with the learned potential OrbMol-v2 found likeliest. Saddles have transition-state theory's rates, and bonds that break without one a ceiling, from rejoining at every collision. The rates are for 10 Pa of the vapour in 100 Pa of N2, and are forward ones alone, so less is lost where the products rejoin. Surfaces, chains and routes of several steps aren't counted, and can be far faster. Against 5 measured rates of silanes' and aluminium alkyls' eliminations at high pressure, the rates were off by a mean factor of 18.1 in ωB97M-V, 19.8 in PBE0-D3(BJ) and 86.0 in r²SCAN-D4. As free-energy barriers, in ωB97M-V, 8 differences between them of over 0.2 eV (0.68 on average) were 29% off, and 100% had the right sign. So ωB97M-V missed our pass mark (tenfold, with differences under 50% off and 85% right in sign). No transition metal's rate was checked, nor the slowing at low pressure. These rates aren't in the simulation.", "IrCl(CO)3": {"fastest_at_400_°C": "IrCl(CO)3 → IrCl(CO)2 + CO", "log10 of a ceiling on the calculated channels' forward rate per second at 200, 300 and 400 °C": {"ωB97M-V": [0.7, 2.7, 3.9], "PBE0-D3(BJ)": [-0.1, 2.1, 3.5], "r²SCAN-D4": [0.0, 2.2, 3.6], "ωB97M(2)": [0.2, 2.4, 3.7], "CCSD(T)": [1.0, 2.9, 4.1]}}, "SiCl4": {"fastest_at_400_°C": "SiCl4 → SiCl3 + Cl", "log10 of a ceiling on the calculated channels' forward rate per second at 200, 300 and 400 °C": {"ωB97M-V": [-33.7, -25.2, -19.3], "PBE0-D3(BJ)": [-31.8, -23.6, -18.0], "r²SCAN-D4": [-31.6, -23.5, -17.9], "ωB97M(2)": [-33.3, -24.9, -19.1], "CCSD(T)": [-32.7, -24.4, -18.6]}}, "H2": {"fastest_at_400_°C": "H2 → 2 H", "log10 of a ceiling on the calculated channels' forward rate per second at 200, 300 and 400 °C": {"ωB97M-V": [-39.8, -31.6, -25.8], "PBE0-D3(BJ)": [-38.0, -30.1, -24.5], "r²SCAN-D4": [-39.4, -31.3, -25.6], "ωB97M(2)": [-39.8, -31.6, -25.8], "CCSD(T)": [-40.2, -31.9, -26.1]}}}}, "simulated_growth": {"about": "Simulated every 25 °C. Growth is the metal's atoms a nm² in the last cycle, and counts from 0.15. It's unlimited, as in chemical vapour deposition, if it's over 30 or if a dose of the precursor by itself still deposits over a quarter as much after 200 to 1,900 s of it, on the shared steps, which lack any traps or routes that this cycle's add. That deposit may then still be changing, by tenfold or more. What one reactant deposits otherwise is named at about that share, and etching is a net loss of the metal. Such rates assume an endless supply of gas. Self-limited growth needn't be saturated, since the cycle may clear the residues that stop a reactant by itself. A window is where growth is self-limited, the metal's share of the deposit is within 9 at.% of the film's, the precursor doesn't go on depositing with its residues, and no foreign solid is named. One is named only if it's favoured at the end of every dose (in unlimited growth, of the precursor's), among the elements and the incomplete set of compounds, nearly all binary, that were calculated. The face also has to hold over one atom a nm² of each of its foreign elements, even if only in whole ligands, so a solid may be favoured within a window too. Of several, the one that gains most for each of its atoms is named, though another may be more stable. All four functionals put every checked deposition from a halide, a carbonyl or RuO4 too far uphill, by about half of its enthalpy's mean size, so a lack of growth, or etching, may be false even where they agree.", "doubt": "Any metal from the precursor by itself grows at this compound face's rates, though it would soon cover the face, so such growth may be false. The precursor's carbon has no sink in the model's main runs, so any that stays shuts the face, and limits the growth by assumption. A lack of deposition by the precursor alone, or a window's upper end, is therefore no sign that it's stable. In the other limit, if its carbon can also become graphite with no barrier, which may be too easy, the precursor alone first goes on depositing at 325 °C in rev-vdW-DF2. Only bare C atoms and chains become graphite, so any other fragments can jam the face, and delay that by over 100 K. Near or below the simulated amounts of Cl*, DFT's layers rebuild the face or react, so their saturation is unsure, and a real face may go on reacting.", "rev-vdW-DF2": {"outcomes": {"50 to 125 °C": "no growth of IrSi", "150 to 375 °C": "self-limited growth, off the film's composition", "400 to 650 °C": "unlimited growth, off the film's composition"}, "°C": [100, 150, 200, 250, 300, 350, 400], "Ir in a cycle": [0, 2.3, 3.4, 6.0, 8.4, 11, 14], "Si in a cycle": [0, 0, 0, 0, 0, 0, 0], "Ir from the precursor alone, with no sink for its carbon": [0, 0, 0.023, 0.013, 0.064, 0.63, 5.1], "Ir from the precursor alone, if its residues can form solids, and its carbon graphite, with no barrier": [0, 0, 0.023, 0.013, 0.064, 0.63, 5.1], "C left in broken ligands by its first dose": [0, 0, 0, 0, 0, 0, 0], "at_125_°C_where_the_cycles_give_no_growth": {"left_on_each_nm2": {"H*": 10, "Ir(CO)2*": 2.5, "SiCl2*": 1.7, "Ir(CO)*": 1.6}, "most_limiting_step": "The face is still slowly filling with Cl, of which the doses remove less than they bring."}}, "r²SCAN+rVV10": {"outcomes": {"50 to 175 °C": "no growth of IrSi", "200 to 425 °C": "self-limited growth, off the film's composition", "450 to 650 °C": "unlimited growth, off the film's composition"}, "°C": [100, 150, 200, 250, 300, 350, 400], "Ir in a cycle": [0, 0, 2.6, 4.1, 6.4, 8.5, 11], "Si in a cycle": [0, 0, 0, 0.065, 0, 0, 0], "Ir from the precursor alone, with no sink for its carbon": [0, 0, 0, 0.029, 0.017, 0.16, 1.3], "Ir from the precursor alone, if its residues can form solids, and its carbon graphite, with no barrier": [0, 0, 0, 0.029, 0.017, 0.16, 1.3], "C left in broken ligands by its first dose": [0, 0, 0, 0, 0, 0, 0], "at_175_°C_where_the_cycles_give_no_growth": {"left_on_each_nm2": {"H*": 10, "Ir(CO)2*": 2.6, "Ir(CO)*": 1.4, "SiCl3*": 0.94}, "most_limiting_step": "The face is still slowly filling with Cl, of which the doses remove less than they bring."}}, "optB88-vdW": {"outcomes": {"50 to 100 °C": "no growth of IrSi", "125 to 400 °C": "self-limited growth, off the film's composition", "425 to 650 °C": "unlimited growth, off the film's composition"}, "°C": [100, 150, 200, 250, 300, 350, 400], "Ir in a cycle": [0, 2.6, 3.7, 5.5, 7.3, 9.8, 11], "Si in a cycle": [0, 0, 0, 0, 0, 0, 0], "Ir from the precursor alone, with no sink for its carbon": [0, 0, 0.0068, 0, 0.018, 0.17, 1.6], "Ir from the precursor alone, if its residues can form solids, and its carbon graphite, with no barrier": [0, 0, 0.0068, 0, 0.018, 0.17, 1.6], "C left in broken ligands by its first dose": [0, 0, 0, 0, 0, 0, 0], "at_100_°C_where_the_cycles_give_no_growth": {"left_on_each_nm2": {"H*": 10, "Ir(CO)2*": 2.2, "Ir(CO)*": 1.9, "SiCl2*": 0.96}, "most_limiting_step": "The face is still slowly filling with Cl, of which the doses remove less than they bring."}}, "RPBE": {"outcomes": {"50 to 100 °C": "no growth of IrSi", "125 to 450 °C": "self-limited growth, off the film's composition", "475 to 650 °C": "unlimited growth, off the film's composition"}, "°C": [100, 150, 200, 250, 300, 350, 400], "Ir in a cycle": [0, 0.8, 0.76, 0.36, 1.1, 2.6, 4.8], "Si in a cycle": [0, 0, 0, 0, 0, 0, 0], "Ir from the precursor alone, with no sink for its carbon": [0, 0.025, 0.02, 0, 0.0052, 0.052, 0.28], "Ir from the precursor alone, if its residues can form solids, and its carbon graphite, with no barrier": [0, 0.025, 0.02, 0, 0.0052, 0.052, 0.28], "still_changing_in_the_last_cycle": "175 and 225 to 250 °C", "C left in broken ligands by its first dose": [0, 0, 0, 0, 0, 0, 0], "at_100_°C_where_the_cycles_give_no_growth": {"left_on_each_nm2": {"H*": 10, "Ir(CO)*": 2.9, "SiCl2*": 2.3, "Ir(CO)2*": 1.5}, "most_limiting_step": "The face is still slowly filling with Cl, of which the doses remove less than they bring."}}, "rev-vdW-DF2, if every adsorbate crowds every other": {"50 to 275 °C": "no growth of IrSi", "300 to 325 °C": "self-limited growth, off the film's composition", "350 °C": "unlimited growth, off the film's composition", "375 °C": "self-limited growth, off the film's composition", "400 to 650 °C": "unlimited growth, off the film's composition"}, "rev-vdW-DF2, if a metal atom can join or leave the film with one halogen, as at a kink": {"50 to 125 °C": "no growth of IrSi", "150 to 375 °C": "self-limited growth, off the film's composition", "400 to 650 °C": "unlimited growth, off the film's composition"}}, "one_simulated_cycle": {"about": "Cycle 45 of rev-vdW-DF2's simulation at 275 °C, on each nm². Only the largest amounts are given.", "doses": [{"dose": "IrCl(CO)3", "gases_given_off_less_taken_up": {"CO(g)": 23, "IrCl(CO)3(g)": -7.6, "HCl(g)": 0.057}, "left_after_its_purge": {"Cl*": 10}, "change_in_solids": {"Ir(s)": 7.6}}, {"dose": "SiCl4", "gases_given_off_less_taken_up": {}, "left_after_its_purge": {"Cl*": 10}, "change_in_solids": {}}, {"dose": "H2", "gases_given_off_less_taken_up": {"HCl(g)": 7.5, "H2(g)": -3.8}, "left_after_its_purge": {"Cl*": 2.6, "H*": 0.057}, "change_in_solids": {}}]}, "simulated_window_up_to_400_°C": {"rev-vdW-DF2": "none", "r²SCAN+rVV10": "none", "optB88-vdW": "none", "RPBE": "none", "agreement": "No functional has one.", "rev-vdW-DF2, if every adsorbate crowds every other": "none", "rev-vdW-DF2, if a metal atom can join or leave the film with one halogen, as at a kink": "none", "self-limited growth, without the window's other conditions": {"rev-vdW-DF2": "150 to 375 °C", "r²SCAN+rVV10": "200 to 400 °C", "optB88-vdW": "125 to 400 °C", "RPBE": "125 to 400 °C"}}}